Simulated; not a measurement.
{"formula": "Fe4Co2SnSi", "space_group": "P-4m2", "property": "Mössbauer parameters", "of": {"nucleus": "119Sn"}, "method": {"name": "r²SCAN", "program": "dft", "known_error": "In our tests its isomer shifts missed 27 measured ones by 0.12 mm/s on average, and its splittings were typically a quarter off, and too large for tin(II)."}, "notes": ["The parameters are for atoms at rest. Velocities are for the γ ray of 23.87 keV. The splitting has the sign of eQVzz, for the excited level's tabulated quadrupole moment Q of −132 mb (Stone, IAEA, INDC(NDS)-0833, 2021).", "The hyperfine field rests on the calculated magnetic order, leaves out its orbital and dipolar parts, and isn't given as a value. At Sb in Pd₂MnSb it was 15% too large (Phys. Rev. C 13, OSTI 7362589).", "The isomer shift is against CaSnO₃ or SnO₂, from the density at the nucleus by a straight line that is fitted to the measured shifts of 27 sites. How well it ranks similar crystals hasn't been tested.", "Spin–orbit coupling is left out, which can move the gradients at and beside Sn. In our tests it moved some heavy elements' by next to nothing, and Bi's in Bi₂Se₃ by over half.", "The gradients are those of the magnetic state, whose order, uneven filling of the orbitals or slight distortion can give a site a gradient or an asymmetry that the structure's symmetry forbids.", "The remaining notes are on the crystal's structure and ground state.", "r²SCAN puts the magnetic metals Cr, Fe and Co too low in energy beside many of their compounds, so one that has been made can seem unstable, most of all where that element is among its competing phases. r²SCAN puts grey tin, the reference for Sn, about 0.1 eV per atom too far below white tin, the metal (against the real difference in Mehl et al., arXiv:2010.07168). So a metal's formation energy can be about 0.1 eV too high for each Sn atom, as our fit to measured intermetallics also finds, with a wide scatter. That changes its energy above the hull only where elemental Sn is a competing phase.", "r²SCAN can give a metal moments that are too large, or that the real one lacks, and can choose the wrong order."], "values": {"sites": {"Sn": {"isomer_shift_mm_per_s": 1.24, "quadrupole_splitting_mm_per_s": 0.02, "Vzz_1e21_V_per_m2": -0.27, "asymmetry": 0, "Vzz_axis": "along c", "contact_hyperfine_field_T": null}}}, "structure": {"cell": {"a": 4.063, "c": 5.857}, "sites": [["Fe", "1a", 0, 0, 0], ["Fe", "1c", 0.5, 0.5, 0.5], ["Fe", "2g", 0, 0.5, 0.2688], ["Co", "2g", 0, 0.5, 0.7289], ["Sn", "1b", 0.5, 0.5, 0], ["Si", "1d", 0, 0, 0.5]], "relaxed_in": "r²SCAN", "starting_structure": "a calculated one from the Open Quantum Materials Database"}, "ground_state": {"method": "r²SCAN", "program": "dft", "energy_above_hull_meV_per_atom": 136, "magnetic_order": "ferromagnetic"}, "notes_on_the_results": {"notes": ["At Sn the calculation gives a contact hyperfine field of +14.1 T, counted as positive along the crystal's net spin moment.", "By Löwdin's projections, Sn's valence shell holds 1.39 s and 3.39 p electrons, of which the p orbital along the axis of Vzz holds 1.12 electrons, and the two across it 1.14 each on average. These counts move charge from anions to cations, so they compare only between sites with like neighbours, and to about 0.03 electron. In our tests an imbalance of under 0.2 electron followed the gradient poorly. In a few test crystals an s electron was worth about +3.6 mm/s of shift, and a p electron −0.4."]}, "run_times": {"this_property": ["r²SCAN single point with electric field gradients, 2 runs (8 atoms, spin-polarised): 1.7 min (1,936 k-points) and 2.1 min (3,920 k-points) on 16 vCPUs.", "r²SCAN single point (8 atoms, 864 k-points, spin-polarised): 1.8 min on 4 vCPUs (AMD EPYC).", "Together these used 67 vCPU-minutes."]}}